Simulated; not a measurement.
{"material": "amorphous Nd₀.₉Sc₀.₁O₁.₅ on GaN", "family": "amorphous insulators on GaN and silicon carbide", "design": {"channel": "GaN", "host": "Nd", "guest": "Sc", "share": 0.1, "nitrogen": 0}, "what": "one periodic stack of amorphous Nd₀.₉Sc₀.₁O₁.₅ and GaN(0001), with two interfaces", "formula": "Ga120Nd36Sc4H18N120O69", "method": "Quenched from the melt with the learned potential PET-MAD, and partly relaxed in r²SCAN (our DFT code) with the channel's inner planes held. The barriers use this stack's line-up, HSE06 edges for the channel, and dielectric-dependent PBE0 edges for the vibrating glass. The channel is two mirrored halves, whose backs are capped with hydrogen and face each other across a gap.", "check_against_measurements": {"summary": "Barriers for holes were compared with 18 photoemission values from three groups, mostly of simple oxides on GaN. A change of insulator within one group's values was 0.63 eV off, against 1.03 eV for predicting no change, but among the metal oxides alone it was hardly better than predicting no change. Barriers for electrons failed the same check (1.6 eV off, no better than no change), and oxynitrides, the interface's own dipole and the other properties are unchecked.", "properties": {"barrier for holes": {"bar": "missed, with an error in a change of 0.63 eV, where 0.5 was allowed and predicting no change gives 1.03", "least_change_taken_as_resolved": "0.65 eV"}}, "failed": {"barrier for electrons": "an error in a change of 1.63 eV, against a bar of 0.50 and 1.60 for predicting no change"}}, "known_limit": "Against 12 measured cases on GaN and SiC, ten of this method's conduction edges were within about 0.8 eV, as often high as low. MgO's was about 3 eV too low, and that of an oxide of Al and Ti 1.5 eV too high. So a change in the barrier for electrons between insulators was no better than predicting none. Where our DFT code holds a lanthanide's 4f shell in the core, it uses pslibrary's PAW files with an added f projector. That projector was set by agreement with VASP, so a repeat in VASP isn't wholly independent.", "caveats": ["The learned potential treated Nd as La. DFT has Nd with its 4f shell in the core, so the edges leave out any 4f levels.", "By our own rule, a cell is partly crystallised if its cations' strongest Bragg peak is over half a perfect crystal's. Glassy ones have 0.15 to 0.4 of it, and some lie between.", "The hybrid's gaps of these glasses can miss those of real films by about 2 eV either way. Silica's is 9.9 eV against a measured 8.9 (Afanas'ev and Stesmans, 2000), and MgO's barriers on GaN are 2.3 eV for holes and 0.1 for electrons, against a measured 1.2 and 2.8 (Supardan and colleagues, 2019)."], "quench_ps": 13.8, "partly_crystallised": false, "strongest_bragg_peak_of_the_cations": 0.306, "barriers_ev": {"electrons": 1.012, "holes": 0.984}, "r2scan_gap_at_one_k_point_ev": 2.419, "largest_force_left_ev_angstrom": 0.044, "structure_from_learned_potential": {"lattice_angstrom": [[9.567, 5.524, 0.0], [-9.567, 5.524, 0.0], [0.0, 0.0, 48.188]], "sites_fractional": [["Ga", 0.0023, 0.5053, 0.5831], ["Ga", 0.1696, 0.8392, 0.5833], ["Ga", 0.9954, 0.9973, 0.5825], ["Ga", 0.1718, 0.3368, 0.585], ["Ga", 0.3311, 0.6711, 0.5834], ["Ga", 0.3368, 0.168, 0.5733], ["Ga", 0.501, 0.4975, 0.582], ["Ga", 0.657, 0.8232, 0.5824], ["Ga", 0.5125, 0.0048, 0.5813], ["Ga", 0.6683, 0.3338, 0.5796], ["Ga", 0.8311, 0.6642, 0.5824], ["Ga", 0.8365, 0.1745, 0.5836], ["N", 0.1668, 0.6725, 0.5691], ["N", 0.3398, 0.0014, 0.569], ["N", 0.1664, 0.1665, 0.5698], ["N", 0.3347, 0.5028, 0.5702], ["N", 0.4978, 0.8327, 0.5683], ["N", 0.5013, 0.3344, 0.5666], ["N", 0.6663, 0.6635, 0.5684], ["N", 0.8285, 0.9998, 0.5707], ["N", 0.6731, 0.1703, 0.5674], ["N", 0.8357, 0.5014, 0.5683], ["N", 0.9995, 0.8335, 0.5697], ["N", 0.0058, 0.3371, 0.5703], ["Ga", 0.1668, 0.667, 0.5287], ["Ga", 0.334, 0.9973, 0.5275], ["Ga", 0.1641, 0.1671, 0.5278], ["Ga", 0.3333, 0.5007, 0.5292], ["Ga", 0.4995, 0.8324, 0.5282], ["Ga", 0.5022, 0.3358, 0.5264], ["Ga", 0.6671, 0.6666, 0.5282], ["Ga", 0.8316, 1.0, 0.5292], ["Ga", 0.668, 0.1669, 0.5277], ["Ga", 0.8348, 0.501, 0.5282], ["Ga", 0.9998, 0.8328, 0.5288], ["Ga", 0.0006, 0.334, 0.5292], ["N", 0.0, 0.5, 0.5151], ["N", 0.1667, 0.8333, 0.5151], ["N", 0.0, 0.0, 0.5151], ["N", 0.1667, 0.3333, 0.5151], ["N", 0.3333, 0.6667, 0.5151], ["N", 0.3333, 0.1667, 0.5151], ["N", 0.5, 0.5, 0.5151], ["N", 0.6667, 0.8333, 0.5151], ["N", 0.5, 0.0, 0.5151], ["N", 0.6667, 0.3333, 0.5151], ["N", 0.8333, 0.6667, 0.5151], ["N", 0.8333, 0.1667, 0.5151], ["Ga", 0.0, 0.5, 0.4745], ["Ga", 0.1667, 0.8333, 0.4745], ["Ga", 0.0, 0.0, 0.4745], ["Ga", 0.1667, 0.3333, 0.4745], ["Ga", 0.3333, 0.6667, 0.4745], ["Ga", 0.3333, 0.1667, 0.4745], ["Ga", 0.5, 0.5, 0.4745], ["Ga", 0.6667, 0.8333, 0.4745], ["Ga", 0.5, 0.0, 0.4745], ["Ga", 0.6667, 0.3333, 0.4745], ["Ga", 0.8333, 0.6667, 0.4745], ["Ga", 0.8333, 0.1667, 0.4745], ["N", 0.1667, 0.6667, 0.4612], ["N", 0.3333, 1.0, 0.4612], ["N", 0.1667, 0.1667, 0.4612], ["N", 0.3333, 0.5, 0.4612], ["N", 0.5, 0.8333, 0.4612], ["N", 0.5, 0.3333, 0.4612], ["N", 0.6667, 0.6667, 0.4612], ["N", 0.8333, 1.0, 0.4612], ["N", 0.6667, 0.1667, 0.4612], ["N", 0.8333, 0.5, 0.4612], ["N", 0.0, 0.8333, 0.4612], ["N", 1.0, 0.3333, 0.4612], ["Ga", 0.1667, 0.6667, 0.4206], ["Ga", 0.3333, 1.0, 0.4206], ["Ga", 0.1667, 0.1667, 0.4206], ["Ga", 0.3333, 0.5, 0.4206], ["Ga", 0.5, 0.8333, 0.4206], ["Ga", 0.5, 0.3333, 0.4206], ["Ga", 0.6667, 0.6667, 0.4206], ["Ga", 0.8333, 1.0, 0.4206], ["Ga", 0.6667, 0.1667, 0.4206], ["Ga", 0.8333, 0.5, 0.4206], ["Ga", 0.0, 0.8333, 0.4206], ["Ga", 1.0, 0.3333, 0.4206], ["N", 0.0, 0.5, 0.4073], ["N", 0.1667, 0.8333, 0.4073], ["N", 0.0, 0.0, 0.4073], ["N", 0.1667, 0.3333, 0.4073], ["N", 0.3333, 0.6667, 0.4073], ["N", 0.3333, 0.1667, 0.4073], ["N", 0.5, 0.5, 0.4073], ["N", 0.6667, 0.8333, 0.4073], ["N", 0.5, 0.0, 0.4073], ["N", 0.6667, 0.3333, 0.4073], ["N", 0.8333, 0.6667, 0.4073], ["N", 0.8333, 0.1667, 0.4073], ["Ga", 0.0, 0.5, 0.3667], ["Ga", 0.1667, 0.8333, 0.3667], ["Ga", 0.0, 0.0, 0.3667], ["Ga", 0.1667, 0.3333, 0.3667], ["Ga", 0.3333, 0.6667, 0.3667], ["Ga", 0.3333, 0.1667, 0.3667], ["Ga", 0.5, 0.5, 0.3667], ["Ga", 0.6667, 0.8333, 0.3667], ["Ga", 0.5, 0.0, 0.3667], ["Ga", 0.6667, 0.3333, 0.3667], ["Ga", 0.8333, 0.6667, 0.3667], ["Ga", 0.8333, 0.1667, 0.3667], ["N", 0.1667, 0.6667, 0.3534], ["N", 0.3333, 1.0, 0.3534], ["N", 0.1667, 0.1667, 0.3534], ["N", 0.3333, 0.5, 0.3534], ["N", 0.5, 0.8333, 0.3534], ["N", 0.5, 0.3333, 0.3534], ["N", 0.6667, 0.6667, 0.3534], ["N", 0.8333, 1.0, 0.3534], ["N", 0.6667, 0.1667, 0.3534], ["N", 0.8333, 0.5, 0.3534], ["N", 0.0, 0.8333, 0.3534], ["N", 1.0, 0.3333, 0.3534], ["H", 0.3333, 1.0, 0.3322], ["H", 0.1667, 0.1667, 0.3322], ["H", 0.3333, 0.5, 0.3322], ["H", 0.5, 0.8333, 0.3322], ["H", 0.6667, 0.6667, 0.3322], ["H", 0.6667, 0.1667, 0.3322], ["H", 0.8333, 0.5, 0.3322], ["H", 0.0, 0.8333, 0.3322], ["H", 1.0, 0.3333, 0.3322], ["Ga", 0.0027, 0.5014, 0.9975], ["Ga", 0.1668, 0.8333, 0.0028], ["Ga", 0.0004, 0.9977, 0.009], ["Ga", 0.1624, 0.3289, 0.9979], ["Ga", 0.3363, 0.6736, 0.9998], ["Ga", 0.3364, 0.1677, 0.9991], ["Ga", 0.5007, 0.5004, 0.9988], ["Ga", 0.6715, 0.8325, 0.9992], ["Ga", 0.5043, 0.9999, 0.0029], ["Ga", 0.6693, 0.333, 0.9997], ["Ga", 0.8345, 0.6641, 1.0], ["Ga", 0.8339, 0.1656, 0.9988], ["N", 0.1662, 0.6657, 0.0135], ["N", 0.3353, 0.0022, 0.014], ["N", 0.1691, 0.1667, 0.0129], ["N", 0.3308, 0.4981, 0.0115], ["N", 0.5065, 0.8332, 0.014], ["N", 0.5006, 0.3339, 0.0126], ["N", 0.6674, 0.6649, 0.0129], ["N", 0.8345, 0.0007, 0.014], ["N", 0.671, 0.168, 0.0138], ["N", 0.8368, 0.4994, 0.013], ["N", 0.9986, 0.8305, 0.0151], ["N", 0.0002, 0.3333, 0.0121], ["Ga", 0.1662, 0.6651, 0.0539], ["Ga", 0.3339, 0.0009, 0.0543], ["Ga", 0.1697, 0.1696, 0.0546], ["Ga", 0.3333, 0.4999, 0.0529], ["Ga", 0.5006, 0.8326, 0.0542], ["Ga", 0.5008, 0.334, 0.0534], ["Ga", 0.6665, 0.6662, 0.0535], ["Ga", 0.8308, 0.0002, 0.0549], ["Ga", 0.6679, 0.1677, 0.0541], ["Ga", 0.8343, 0.4996, 0.0534], ["Ga", 0.9993, 0.8307, 0.0556], ["Ga", 0.0001, 0.3339, 0.053], ["N", 0.0, 0.5, 0.0672], ["N", 0.1667, 0.8333, 0.0672], ["N", 0.0, 0.0, 0.0672], ["N", 0.1667, 0.3333, 0.0672], ["N", 0.3333, 0.6667, 0.0672], ["N", 0.3333, 0.1667, 0.0672], ["N", 0.5, 0.5, 0.0672], ["N", 0.6667, 0.8333, 0.0672], ["N", 0.5, 0.0, 0.0672], ["N", 0.6667, 0.3333, 0.0672], ["N", 0.8333, 0.6667, 0.0672], ["N", 0.8333, 0.1667, 0.0672], ["Ga", 0.0, 0.5, 0.1078], ["Ga", 0.1667, 0.8333, 0.1078], ["Ga", 0.0, 0.0, 0.1078], ["Ga", 0.1667, 0.3333, 0.1078], ["Ga", 0.3333, 0.6667, 0.1078], ["Ga", 0.3333, 0.1667, 0.1078], ["Ga", 0.5, 0.5, 0.1078], ["Ga", 0.6667, 0.8333, 0.1078], ["Ga", 0.5, 0.0, 0.1078], ["Ga", 0.6667, 0.3333, 0.1078], ["Ga", 0.8333, 0.6667, 0.1078], ["Ga", 0.8333, 0.1667, 0.1078], ["N", 0.1667, 0.6667, 0.1211], ["N", 0.3333, 1.0, 0.1211], ["N", 0.1667, 0.1667, 0.1211], ["N", 0.3333, 0.5, 0.1211], ["N", 0.5, 0.8333, 0.1211], ["N", 0.5, 0.3333, 0.1211], ["N", 0.6667, 0.6667, 0.1211], ["N", 0.8333, 1.0, 0.1211], ["N", 0.6667, 0.1667, 0.1211], ["N", 0.8333, 0.5, 0.1211], ["N", 0.0, 0.8333, 0.1211], ["N", 1.0, 0.3333, 0.1211], ["Ga", 0.1667, 0.6667, 0.1617], ["Ga", 0.3333, 1.0, 0.1617], ["Ga", 0.1667, 0.1667, 0.1617], ["Ga", 0.3333, 0.5, 0.1617], ["Ga", 0.5, 0.8333, 0.1617], ["Ga", 0.5, 0.3333, 0.1617], ["Ga", 0.6667, 0.6667, 0.1617], ["Ga", 0.8333, 1.0, 0.1617], ["Ga", 0.6667, 0.1667, 0.1617], ["Ga", 0.8333, 0.5, 0.1617], ["Ga", 0.0, 0.8333, 0.1617], ["Ga", 1.0, 0.3333, 0.1617], ["N", 0.0, 0.5, 0.175], ["N", 0.1667, 0.8333, 0.175], ["N", 0.0, 0.0, 0.175], ["N", 0.1667, 0.3333, 0.175], ["N", 0.3333, 0.6667, 0.175], ["N", 0.3333, 0.1667, 0.175], ["N", 0.5, 0.5, 0.175], ["N", 0.6667, 0.8333, 0.175], ["N", 0.5, 0.0, 0.175], ["N", 0.6667, 0.3333, 0.175], ["N", 0.8333, 0.6667, 0.175], ["N", 0.8333, 0.1667, 0.175], ["Ga", 0.0, 0.5, 0.2156], ["Ga", 0.1667, 0.8333, 0.2156], ["Ga", 0.0, 0.0, 0.2156], ["Ga", 0.1667, 0.3333, 0.2156], ["Ga", 0.3333, 0.6667, 0.2156], ["Ga", 0.3333, 0.1667, 0.2156], ["Ga", 0.5, 0.5, 0.2156], ["Ga", 0.6667, 0.8333, 0.2156], ["Ga", 0.5, 0.0, 0.2156], ["Ga", 0.6667, 0.3333, 0.2156], ["Ga", 0.8333, 0.6667, 0.2156], ["Ga", 0.8333, 0.1667, 0.2156], ["N", 0.1667, 0.6667, 0.2289], ["N", 0.3333, 1.0, 0.2289], ["N", 0.1667, 0.1667, 0.2289], ["N", 0.3333, 0.5, 0.2289], ["N", 0.5, 0.8333, 0.2289], ["N", 0.5, 0.3333, 0.2289], ["N", 0.6667, 0.6667, 0.2289], ["N", 0.8333, 1.0, 0.2289], ["N", 0.6667, 0.1667, 0.2289], ["N", 0.8333, 0.5, 0.2289], ["N", 0.0, 0.8333, 0.2289], ["N", 1.0, 0.3333, 0.2289], ["H", 0.3333, 1.0, 0.25], ["H", 0.1667, 0.1667, 0.25], ["H", 0.3333, 0.5, 0.25], ["H", 0.5, 0.8333, 0.25], ["H", 0.6667, 0.6667, 0.25], ["H", 0.6667, 0.1667, 0.25], ["H", 0.8333, 0.5, 0.25], ["H", 0.0, 0.8333, 0.25], ["H", 1.0, 0.3333, 0.25], ["Sc", 0.6655, 0.4799, 0.641], ["Nd", 0.6488, 0.9588, 0.8344], ["O", 0.0067, 0.7237, 0.8575], ["O", 0.3127, 0.9091, 0.7217], ["O", 0.1594, 0.6937, 0.8033], ["O", 0.8188, 0.6433, 0.6209], ["Nd", 0.2327, 0.7953, 0.8437], ["O", 0.6205, 0.3888, 0.725], ["O", 0.5204, 0.7207, 0.9146], ["O", 0.9478, 0.4158, 0.8874], ["Nd", 0.3118, 0.2848, 0.8617], ["O", 0.6294, 0.7896, 0.62], ["O", 0.5008, 0.4635, 0.6193], ["Nd", 0.3349, 0.9112, 0.7727], ["O", 0.4999, 0.1598, 0.7727], ["Sc", 0.409, 0.0039, 0.8864], ["O", 0.6245, 0.5834, 0.6712], ["O", 0.0045, 0.2788, 0.8014], ["O", 0.4388, 0.951, 0.8162], ["Nd", 0.5201, 0.1992, 0.8229], ["Nd", 0.1733, 0.1036, 0.6483], ["O", 0.7031, 0.7017, 0.8654], ["Nd", 0.6336, 0.5703, 0.8183], ["Nd", 0.0079, 0.6992, 0.6487], ["Nd", 0.1624, 0.2757, 0.7158], ["O", 0.8313, 0.1116, 0.9052], ["O", 0.0664, 0.5849, 0.6852], ["Nd", 0.2792, 0.6671, 0.7116], ["O", 0.08, 0.9115, 0.6743], ["O", 0.9305, 0.8637, 0.9153], ["O", 0.1854, 0.8784, 0.6214], ["O", 0.1605, 0.8526, 0.9651], ["O", 0.831, 0.7841, 0.7984], ["Nd", 0.976, 0.2571, 0.8601], ["O", 0.0016, 0.1486, 0.6761], ["O", 0.7616, 0.388, 0.6683], ["O", 0.2638, 0.4046, 0.7542], ["O", 0.5002, 0.5042, 0.9599], ["Nd", 0.8106, 0.4895, 0.866], ["O", 0.526, 0.1304, 0.9151], ["O", 0.7392, 0.0112, 0.785], ["O", 0.3363, 0.1617, 0.96], ["O", 0.6727, 0.332, 0.9619], ["Nd", 0.6172, 0.9492, 0.9323], ["Nd", 0.7844, 0.976, 0.643], ["O", 0.121, 0.9115, 0.7721], ["Nd", 0.4641, 0.6403, 0.8707], ["O", 0.255, 0.8853, 0.911], ["Nd", 0.8656, 0.4507, 0.7147], ["Nd", 0.5062, 0.1536, 0.7093], ["O", 0.0099, 0.5067, 0.9585], ["O", 0.9061, 0.6795, 0.7302], ["O", 0.4323, 0.7604, 0.6782], ["Nd", 0.6774, 0.6227, 0.7169], ["Nd", 0.7931, 0.0469, 0.7145], ["O", 0.4988, 0.9962, 0.965], ["Nd", 0.0269, 0.7003, 0.932], ["Nd", 0.7051, 0.6823, 0.9303], ["O", 0.9874, 0.4755, 0.7605], ["Nd", 0.9494, 0.6647, 0.7812], ["O", 0.5699, 0.3764, 0.857], ["Nd", 0.4284, 0.5846, 0.648], ["Nd", 0.8056, 0.267, 0.7829], ["O", 0.1836, 0.3311, 0.6234], ["Nd", 0.3819, 0.8902, 0.6481], ["Nd", 0.4379, 0.3335, 0.7618], ["O", 0.3525, 0.7117, 0.7594], ["O", 0.095, 0.1522, 0.8856], ["Sc", 0.6622, 0.2007, 0.6452], ["O", 0.1506, 0.3039, 0.9594], ["O", 0.3009, 0.1773, 0.718], ["O", 0.8401, 0.1921, 0.6229], ["O", 0.4582, 0.8643, 0.8704], ["O", 0.2333, 0.442, 0.8512], ["O", 0.833, 0.1475, 0.9608], ["Nd", 0.9986, 0.0974, 0.9316], ["O", 0.6489, 0.3222, 0.6168], ["O", 0.7625, 0.5034, 0.9121], ["Nd", 0.5178, 0.3336, 0.9305], ["O", 0.6605, 0.8196, 0.7262], ["O", 0.243, 0.4574, 0.6839], ["O", 0.5195, 0.7085, 0.8201], ["O", 0.8936, 0.0295, 0.8382], ["Nd", 0.3084, 0.5157, 0.9382], ["Nd", 0.1917, 0.4948, 0.7895], ["O", 0.7699, 0.4615, 0.8061], ["O", 0.9902, 0.0021, 0.6209], ["O", 0.7083, 0.8499, 0.9615], ["O", 0.5532, 0.0192, 0.6188], ["O", 0.3216, 0.0573, 0.8558], ["O", 0.4164, 0.3395, 0.8098], ["O", 0.6826, 0.0698, 0.6745], ["O", 0.3447, 0.6948, 0.9623], ["O", 0.4037, 0.4305, 0.9007], ["O", 0.0119, 0.5238, 0.621], ["Nd", 0.9374, 0.8873, 0.8676], ["O", 0.4571, 0.1292, 0.6631], ["Nd", 0.0408, 0.3784, 0.6506], ["Nd", 0.8355, 0.3222, 0.9322], ["Nd", 0.5791, 0.7742, 0.7716], ["O", 0.8574, 0.6788, 0.9626], ["O", 0.9906, 0.0638, 0.7393], ["O", 0.759, 0.2164, 0.7322], ["Sc", 0.3368, 0.9901, 0.9475], ["Nd", 0.1012, 0.9242, 0.7225], ["Nd", 0.9617, 0.027, 0.79], ["O", 0.3244, 0.6857, 0.6213], ["O", 0.5907, 0.5726, 0.7664], ["O", 0.7324, 0.1994, 0.8362]]}, "structure_after_r2scan": {"lattice_angstrom": [[9.567, 5.524, 0.0], [-9.567, 5.524, 0.0], [0.0, 0.0, 48.188]], "sites_fractional": [["Ga", 0.0021, 0.5039, 0.5839], ["Ga", 0.1663, 0.8362, 0.5844], ["Ga", 0.995, 0.9979, 0.5827], ["Ga", 0.1723, 0.3392, 0.5856], ["Ga", 0.3316, 0.6712, 0.5832], ["Ga", 0.3363, 0.1691, 0.5746], ["Ga", 0.4992, 0.499, 0.5823], ["Ga", 0.6565, 0.8233, 0.584], ["Ga", 0.5123, 0.0052, 0.5821], ["Ga", 0.6659, 0.3333, 0.5813], ["Ga", 0.8296, 0.6634, 0.5837], ["Ga", 0.8362, 0.1754, 0.5837], ["N", 0.1655, 0.6717, 0.5694], ["N", 0.3374, 0.0006, 0.57], ["N", 0.1662, 0.1679, 0.5701], ["N", 0.334, 0.5034, 0.5697], ["N", 0.499, 0.8342, 0.5685], ["N", 0.5008, 0.3353, 0.5671], ["N", 0.6666, 0.6646, 0.569], ["N", 0.8278, 0.0002, 0.5708], ["N", 0.672, 0.1715, 0.568], ["N", 0.8342, 0.5003, 0.5693], ["N", 0.9984, 0.8325, 0.5702], ["N", 0.0057, 0.3374, 0.5703], ["Ga", 0.1664, 0.667, 0.5291], ["Ga", 0.3338, 0.9974, 0.5282], ["Ga", 0.1643, 0.1675, 0.5283], ["Ga", 0.3331, 0.5006, 0.5292], ["Ga", 0.5, 0.8327, 0.5286], ["Ga", 0.5022, 0.3358, 0.527], ["Ga", 0.6673, 0.667, 0.5288], ["Ga", 0.8311, 0.9998, 0.5296], ["Ga", 0.668, 0.1674, 0.5282], ["Ga", 0.8344, 0.5007, 0.5289], ["Ga", 0.9994, 0.8324, 0.5292], ["Ga", 0.0008, 0.3342, 0.5295], ["N", 0.0, 0.5, 0.5151], ["N", 0.1667, 0.8333, 0.5151], ["N", 0.0, 0.0, 0.5151], ["N", 0.1667, 0.3333, 0.5151], ["N", 0.3333, 0.6667, 0.5151], ["N", 0.3333, 0.1667, 0.5151], ["N", 0.5, 0.5, 0.5151], ["N", 0.6667, 0.8333, 0.5151], ["N", 0.5, 0.0, 0.5151], ["N", 0.6667, 0.3333, 0.5151], ["N", 0.8333, 0.6667, 0.5151], ["N", 0.8333, 0.1667, 0.5151], ["Ga", 0.0, 0.5, 0.4745], ["Ga", 0.1667, 0.8333, 0.4745], ["Ga", 0.0, 0.0, 0.4745], ["Ga", 0.1667, 0.3333, 0.4745], ["Ga", 0.3333, 0.6667, 0.4745], ["Ga", 0.3333, 0.1667, 0.4745], ["Ga", 0.5, 0.5, 0.4745], ["Ga", 0.6667, 0.8333, 0.4745], ["Ga", 0.5, 0.0, 0.4745], ["Ga", 0.6667, 0.3333, 0.4745], ["Ga", 0.8333, 0.6667, 0.4745], ["Ga", 0.8333, 0.1667, 0.4745], ["N", 0.1667, 0.6667, 0.4612], ["N", 0.3333, 1.0, 0.4612], ["N", 0.1667, 0.1667, 0.4612], ["N", 0.3333, 0.5, 0.4612], ["N", 0.5, 0.8333, 0.4612], ["N", 0.5, 0.3333, 0.4612], ["N", 0.6667, 0.6667, 0.4612], ["N", 0.8333, 1.0, 0.4612], ["N", 0.6667, 0.1667, 0.4612], ["N", 0.8333, 0.5, 0.4612], ["N", 0.0, 0.8333, 0.4612], ["N", 1.0, 0.3333, 0.4612], ["Ga", 0.1667, 0.6667, 0.4206], ["Ga", 0.3333, 1.0, 0.4206], ["Ga", 0.1667, 0.1667, 0.4206], ["Ga", 0.3333, 0.5, 0.4206], ["Ga", 0.5, 0.8333, 0.4206], ["Ga", 0.5, 0.3333, 0.4206], ["Ga", 0.6667, 0.6667, 0.4206], ["Ga", 0.8333, 1.0, 0.4206], ["Ga", 0.6667, 0.1667, 0.4206], ["Ga", 0.8333, 0.5, 0.4206], ["Ga", 0.0, 0.8333, 0.4206], ["Ga", 1.0, 0.3333, 0.4206], ["N", 0.0, 0.5, 0.4073], ["N", 0.1667, 0.8333, 0.4073], ["N", 0.0, 0.0, 0.4073], ["N", 0.1667, 0.3333, 0.4073], ["N", 0.3333, 0.6667, 0.4073], ["N", 0.3333, 0.1667, 0.4073], ["N", 0.5, 0.5, 0.4073], ["N", 0.6667, 0.8333, 0.4073], ["N", 0.5, 0.0, 0.4073], ["N", 0.6667, 0.3333, 0.4073], ["N", 0.8333, 0.6667, 0.4073], ["N", 0.8333, 0.1667, 0.4073], ["Ga", 0.0, 0.5, 0.3667], ["Ga", 0.1667, 0.8333, 0.3667], ["Ga", 0.0, 0.0, 0.3667], ["Ga", 0.1667, 0.3333, 0.3667], ["Ga", 0.3333, 0.6667, 0.3667], ["Ga", 0.3333, 0.1667, 0.3667], ["Ga", 0.5, 0.5, 0.3667], ["Ga", 0.6667, 0.8333, 0.3667], ["Ga", 0.5, 0.0, 0.3667], ["Ga", 0.6667, 0.3333, 0.3667], ["Ga", 0.8333, 0.6667, 0.3667], ["Ga", 0.8333, 0.1667, 0.3667], ["N", 0.1667, 0.6667, 0.3534], ["N", 0.3333, 1.0, 0.3534], ["N", 0.1667, 0.1667, 0.3534], ["N", 0.3333, 0.5, 0.3534], ["N", 0.5, 0.8333, 0.3534], ["N", 0.5, 0.3333, 0.3534], ["N", 0.6667, 0.6667, 0.3534], ["N", 0.8333, 1.0, 0.3534], ["N", 0.6667, 0.1667, 0.3534], ["N", 0.8333, 0.5, 0.3534], ["N", 0.0, 0.8333, 0.3534], ["N", 1.0, 0.3333, 0.3534], ["H", 0.3333, 1.0, 0.3322], ["H", 0.1667, 0.1667, 0.3322], ["H", 0.3333, 0.5, 0.3322], ["H", 0.5, 0.8333, 0.3322], ["H", 0.6667, 0.6667, 0.3322], ["H", 0.6667, 0.1667, 0.3322], ["H", 0.8333, 0.5, 0.3322], ["H", 0.0, 0.8333, 0.3322], ["H", 1.0, 0.3333, 0.3322], ["Ga", 0.0002, 0.5009, 0.9961], ["Ga", 0.1647, 0.8323, 0.0023], ["Ga", 0.9992, 0.9967, 0.0081], ["Ga", 0.1587, 0.326, 0.9966], ["Ga", 0.3345, 0.6717, 0.9989], ["Ga", 0.3351, 0.1668, 0.9988], ["Ga", 0.4998, 0.4991, 0.9985], ["Ga", 0.6693, 0.8319, 0.9987], ["Ga", 0.5009, 0.9984, 0.0022], ["Ga", 0.6676, 0.3312, 0.9988], ["Ga", 0.8316, 0.6637, 0.9996], ["Ga", 0.8315, 0.1651, 0.9977], ["N", 0.1642, 0.6643, 0.0129], ["N", 0.3329, 0.001, 0.014], ["N", 0.1677, 0.1662, 0.0127], ["N", 0.3289, 0.4956, 0.011], ["N", 0.5043, 0.8322, 0.0137], ["N", 0.5003, 0.3331, 0.0124], ["N", 0.665, 0.6645, 0.0128], ["N", 0.8333, 0.0005, 0.0134], ["N", 0.6686, 0.1663, 0.0134], ["N", 0.8348, 0.4985, 0.0124], ["N", 0.9966, 0.8295, 0.015], ["N", 0.9982, 0.3332, 0.0113], ["Ga", 0.1658, 0.6648, 0.0533], ["Ga", 0.3336, 0.0008, 0.0541], ["Ga", 0.1694, 0.1695, 0.0542], ["Ga", 0.3327, 0.4994, 0.0524], ["Ga", 0.5004, 0.8325, 0.0538], ["Ga", 0.5009, 0.3339, 0.0531], ["Ga", 0.6661, 0.6662, 0.0533], ["Ga", 0.8307, 0.0003, 0.0543], ["Ga", 0.6675, 0.1675, 0.0536], ["Ga", 0.8341, 0.4993, 0.0529], ["Ga", 0.9991, 0.8307, 0.0552], ["Ga", 0.9998, 0.334, 0.0524], ["N", 0.0, 0.5, 0.0672], ["N", 0.1667, 0.8333, 0.0672], ["N", 0.0, 0.0, 0.0672], ["N", 0.1667, 0.3333, 0.0672], ["N", 0.3333, 0.6667, 0.0672], ["N", 0.3333, 0.1667, 0.0672], ["N", 0.5, 0.5, 0.0672], ["N", 0.6667, 0.8333, 0.0672], ["N", 0.5, 0.0, 0.0672], ["N", 0.6667, 0.3333, 0.0672], ["N", 0.8333, 0.6667, 0.0672], ["N", 0.8333, 0.1667, 0.0672], ["Ga", 0.0, 0.5, 0.1078], ["Ga", 0.1667, 0.8333, 0.1078], ["Ga", 0.0, 0.0, 0.1078], ["Ga", 0.1667, 0.3333, 0.1078], ["Ga", 0.3333, 0.6667, 0.1078], ["Ga", 0.3333, 0.1667, 0.1078], ["Ga", 0.5, 0.5, 0.1078], ["Ga", 0.6667, 0.8333, 0.1078], ["Ga", 0.5, 0.0, 0.1078], ["Ga", 0.6667, 0.3333, 0.1078], ["Ga", 0.8333, 0.6667, 0.1078], ["Ga", 0.8333, 0.1667, 0.1078], ["N", 0.1667, 0.6667, 0.1211], ["N", 0.3333, 1.0, 0.1211], ["N", 0.1667, 0.1667, 0.1211], ["N", 0.3333, 0.5, 0.1211], ["N", 0.5, 0.8333, 0.1211], ["N", 0.5, 0.3333, 0.1211], ["N", 0.6667, 0.6667, 0.1211], ["N", 0.8333, 1.0, 0.1211], ["N", 0.6667, 0.1667, 0.1211], ["N", 0.8333, 0.5, 0.1211], ["N", 0.0, 0.8333, 0.1211], ["N", 1.0, 0.3333, 0.1211], ["Ga", 0.1667, 0.6667, 0.1617], ["Ga", 0.3333, 1.0, 0.1617], ["Ga", 0.1667, 0.1667, 0.1617], ["Ga", 0.3333, 0.5, 0.1617], ["Ga", 0.5, 0.8333, 0.1617], ["Ga", 0.5, 0.3333, 0.1617], ["Ga", 0.6667, 0.6667, 0.1617], ["Ga", 0.8333, 1.0, 0.1617], ["Ga", 0.6667, 0.1667, 0.1617], ["Ga", 0.8333, 0.5, 0.1617], ["Ga", 0.0, 0.8333, 0.1617], ["Ga", 1.0, 0.3333, 0.1617], ["N", 0.0, 0.5, 0.175], ["N", 0.1667, 0.8333, 0.175], ["N", 0.0, 0.0, 0.175], ["N", 0.1667, 0.3333, 0.175], ["N", 0.3333, 0.6667, 0.175], ["N", 0.3333, 0.1667, 0.175], ["N", 0.5, 0.5, 0.175], ["N", 0.6667, 0.8333, 0.175], ["N", 0.5, 0.0, 0.175], ["N", 0.6667, 0.3333, 0.175], ["N", 0.8333, 0.6667, 0.175], ["N", 0.8333, 0.1667, 0.175], ["Ga", 0.0, 0.5, 0.2156], ["Ga", 0.1667, 0.8333, 0.2156], ["Ga", 0.0, 0.0, 0.2156], ["Ga", 0.1667, 0.3333, 0.2156], ["Ga", 0.3333, 0.6667, 0.2156], ["Ga", 0.3333, 0.1667, 0.2156], ["Ga", 0.5, 0.5, 0.2156], ["Ga", 0.6667, 0.8333, 0.2156], ["Ga", 0.5, 0.0, 0.2156], ["Ga", 0.6667, 0.3333, 0.2156], ["Ga", 0.8333, 0.6667, 0.2156], ["Ga", 0.8333, 0.1667, 0.2156], ["N", 0.1667, 0.6667, 0.2289], ["N", 0.3333, 1.0, 0.2289], ["N", 0.1667, 0.1667, 0.2289], ["N", 0.3333, 0.5, 0.2289], ["N", 0.5, 0.8333, 0.2289], ["N", 0.5, 0.3333, 0.2289], ["N", 0.6667, 0.6667, 0.2289], ["N", 0.8333, 1.0, 0.2289], ["N", 0.6667, 0.1667, 0.2289], ["N", 0.8333, 0.5, 0.2289], ["N", 0.0, 0.8333, 0.2289], ["N", 1.0, 0.3333, 0.2289], ["H", 0.3333, 1.0, 0.25], ["H", 0.1667, 0.1667, 0.25], ["H", 0.3333, 0.5, 0.25], ["H", 0.5, 0.8333, 0.25], ["H", 0.6667, 0.6667, 0.25], ["H", 0.6667, 0.1667, 0.25], ["H", 0.8333, 0.5, 0.25], ["H", 0.0, 0.8333, 0.25], ["H", 1.0, 0.3333, 0.25], ["Sc", 0.6516, 0.4804, 0.6421], ["Nd", 0.6183, 0.9453, 0.8321], ["O", 0.9837, 0.7146, 0.8574], ["O", 0.2752, 0.8919, 0.7232], ["O", 0.1247, 0.6783, 0.802], ["O", 0.8155, 0.6374, 0.6222], ["Nd", 0.2089, 0.7836, 0.8422], ["O", 0.5819, 0.3709, 0.7262], ["O", 0.5127, 0.7164, 0.9137], ["O", 0.9073, 0.3875, 0.8835], ["Nd", 0.2963, 0.2776, 0.8621], ["O", 0.6333, 0.7943, 0.6214], ["O", 0.4948, 0.4711, 0.6195], ["Nd", 0.2896, 0.8882, 0.7723], ["O", 0.4473, 0.135, 0.7713], ["Sc", 0.3849, 0.9876, 0.8853], ["O", 0.6001, 0.5729, 0.6731], ["O", 0.9731, 0.2724, 0.8044], ["O", 0.4068, 0.9314, 0.8141], ["Nd", 0.4832, 0.1773, 0.8211], ["Nd", 0.1579, 0.0771, 0.6511], ["O", 0.685, 0.6784, 0.8657], ["Nd", 0.6022, 0.5475, 0.8167], ["Nd", 0.9956, 0.6768, 0.6503], ["Nd", 0.136, 0.2575, 0.7148], ["O", 0.8023, 0.0952, 0.9055], ["O", 0.0369, 0.554, 0.6872], ["Nd", 0.2522, 0.6519, 0.711], ["O", 0.0563, 0.8828, 0.6758], ["O", 0.9148, 0.8603, 0.9143], ["O", 0.1744, 0.8628, 0.6232], ["O", 0.1528, 0.8506, 0.9649], ["O", 0.7959, 0.7587, 0.7971], ["Nd", 0.9604, 0.2473, 0.856], ["O", 0.9994, 0.1374, 0.6744], ["O", 0.7441, 0.3892, 0.6691], ["O", 0.226, 0.3822, 0.7539], ["O", 0.5007, 0.4991, 0.9593], ["Nd", 0.7845, 0.4852, 0.8661], ["O", 0.4964, 0.1149, 0.9146], ["O", 0.7046, 0.988, 0.7834], ["O", 0.3364, 0.1623, 0.9601], ["O", 0.6674, 0.3237, 0.961], ["Nd", 0.604, 0.9401, 0.9329], ["Nd", 0.7904, 0.9888, 0.6425], ["O", 0.0799, 0.8932, 0.7723], ["Nd", 0.4488, 0.6313, 0.87], ["O", 0.2335, 0.8724, 0.9105], ["Nd", 0.8284, 0.4305, 0.7153], ["Nd", 0.4679, 0.134, 0.7133], ["O", 0.9982, 0.5056, 0.9568], ["O", 0.8718, 0.6591, 0.7307], ["O", 0.406, 0.7545, 0.6784], ["Nd", 0.646, 0.6046, 0.719], ["Nd", 0.755, 0.0258, 0.7173], ["O", 0.4858, 0.9895, 0.9647], ["Nd", 0.0129, 0.7023, 0.9324], ["Nd", 0.6949, 0.6804, 0.9291], ["O", 0.9549, 0.4564, 0.7599], ["Nd", 0.9155, 0.6454, 0.7803], ["O", 0.547, 0.3615, 0.8555], ["Nd", 0.4137, 0.5795, 0.6494], ["Nd", 0.7757, 0.2521, 0.7836], ["O", 0.1878, 0.3445, 0.6239], ["Nd", 0.375, 0.8849, 0.6468], ["Nd", 0.3989, 0.318, 0.7624], ["O", 0.3171, 0.6944, 0.7588], ["O", 0.0707, 0.1417, 0.8827], ["Sc", 0.6464, 0.1968, 0.6477], ["O", 0.1431, 0.298, 0.9582], ["O", 0.2656, 0.1565, 0.7187], ["O", 0.8406, 0.1959, 0.6226], ["O", 0.4294, 0.8444, 0.8683], ["O", 0.2185, 0.4317, 0.853], ["O", 0.8256, 0.1482, 0.9597], ["Nd", 0.9789, 0.0925, 0.9281], ["O", 0.6332, 0.317, 0.6182], ["O", 0.7493, 0.4984, 0.9128], ["Nd", 0.5126, 0.3267, 0.9302], ["O", 0.6264, 0.7993, 0.7279], ["O", 0.2307, 0.4499, 0.6847], ["O", 0.5018, 0.6966, 0.821], ["O", 0.8605, 0.0087, 0.8368], ["Nd", 0.3141, 0.5067, 0.9386], ["Nd", 0.1467, 0.4801, 0.7857], ["O", 0.7378, 0.4437, 0.8033], ["O", 0.9896, 0.003, 0.6206], ["O", 0.7, 0.8469, 0.9608], ["O", 0.5513, 0.0226, 0.6196], ["O", 0.2984, 0.0424, 0.8547], ["O", 0.3855, 0.3221, 0.8102], ["O", 0.6921, 0.0736, 0.6748], ["O", 0.3428, 0.6882, 0.9617], ["O", 0.395, 0.4211, 0.9007], ["O", 0.013, 0.5171, 0.6218], ["Nd", 0.91, 0.8719, 0.8665], ["O", 0.4413, 0.1133, 0.6656], ["Nd", 0.0346, 0.3662, 0.6513], ["Nd", 0.8282, 0.3207, 0.9307], ["Nd", 0.5372, 0.7511, 0.7722], ["O", 0.8458, 0.6803, 0.9624], ["O", 0.9574, 0.049, 0.7379], ["O", 0.7166, 0.1967, 0.7335], ["Sc", 0.3281, 0.9881, 0.9461], ["Nd", 0.0679, 0.9094, 0.7232], ["Nd", 0.9169, 0.9923, 0.7888], ["O", 0.3289, 0.6877, 0.6207], ["O", 0.5495, 0.553, 0.767], ["O", 0.6906, 0.1781, 0.8312]]}, "definitions": "The barrier for holes is the channel's valence edge less the insulator's, and that for electrons is the insulator's conduction edge less the channel's. By our own rule, the glass's valence edge passes over one filled level for every 20 anions, which in oxides usually puts it 0.2 to 0.7 eV under the highest, and with nitrogen can put it further. Its conduction edge passes over up to as many empty levels that are spread over fewer than ten atoms.", "run_times": ["r²SCAN and HSE06 on the channel's crystal in our DFT code (4 atoms): 11 s on 16 vCPUs (Intel Xeon).", "melt, quench and vibrations of the glass with PET-MAD, 6 runs (95 atoms): 1,651 to 2,562 s each on 4 vCPUs (AMD EPYC).", "r²SCAN relaxation of the glass in our DFT code, 6 runs (95 atoms): 391 to 532 s each on 16 vCPUs (AMD EPYC, Intel Xeon).", "levels of the glass in our DFT code, once with HSE06 and twice with dielectric-dependent PBE0, 6 runs (95 atoms): 216 to 703 s each on 16 vCPUs (AMD EPYC, Intel Xeon).", "melt and quench of the insulator on the channel with PET-MAD, 10 runs (277 atoms): 896 to 1,455 s each on 16 vCPUs (AMD EPYC, Intel Xeon).", "r²SCAN relaxation of the stack in our DFT code, 10 runs (367 atoms): 586 to 1,243 s each on 16 vCPUs (AMD EPYC, Intel Xeon)."]}